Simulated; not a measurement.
{"formula": "SmF3", "space_group": "Pnma", "property": "Seebeck coefficient against doping and temperature", "of": {"carriers": "electrons"}, "method": {"name": "Boltzmann equation at a constant relaxation time, on r²SCAN's bands with spin–orbit coupling", "program": "VASP 6.6.1 and BoltzTraP2 26.3.1", "known_error": "In our only tests with gaps over 1 eV in r²SCAN, on three oxides and TiCoSb, whose gaps reach 2.2 eV, it fell short of all 14 measured coefficients, typically by a third."}, "notes": ["The bands are VASP's, with its own PAW files, since our DFT code can't give spin–orbit coupling with the PAW files that we made to hold 4f in the core. So their gap without the coupling can differ from the ground state's.", "BoltzTraP2 interpolated the bands from 113 k-points that symmetry leaves distinct, and misses further points near the edges by about 2 meV.", "Each mass is that of one parabolic band with as many electrons and the same conductivity or Seebeck coefficient.", "The values without an axis are for grains of all orientations side by side.", "While one sign of carrier conducts, the coefficient depends on how the relaxation time changes with energy, and not on its length. The second set of values has scattering in proportion to the density of states, which in doped crystals missed measurements by more, nearly always falling short, and sometimes had the wrong sign.", "Doping only moves the Fermi level in the static crystal's bands, which is crude at 10²¹ per cm³. Phonon drag and polarons are left out, and whether the crystal can be so doped or so heated isn't calculated.", "The remaining notes are on the crystal's structure and ground state.", "Sm is calculated as trivalent, with its 4f electrons held in the core, so their moment and levels are left out. Its PAW file is pslibrary's, regenerated with an added f projector that was set by agreement with VASP.", "Sm's empty 4f level may really lie below the conduction band, and narrow the gap.", "The gap in r²SCAN is usually too narrow, unless a real 4f level lies inside it."], "caution": "Some of these results are doubtful; see the notes after them.", "structure": {"cell": {"a": 6.637, "b": 7.023, "c": 4.385}, "sites": [["Sm", "4c", 0.1318, 0.25, 0.0657], ["F", "4c", 0.4811, 0.25, 0.9241], ["F", "8d", 0.1652, 0.5647, 0.8922]], "relaxed_in": "r²SCAN", "starting_structure": "a measured one from the Crystallography Open Database"}, "values": {"net_doping_per_cm3": [1e+18, 1e+19, 1e+20, 1e+21], "seebeck_coefficient_microvolt_per_K": {"300 K": [-705, -507, -310, -125], "600 K": [-774, -576, -378, -183], "900 K": [-812, -614, -415, -218]}, "seebeck_coefficient_with_scattering_by_density_of_states_microvolt_per_K": {"300 K": [-658, -460, -266, -97], "600 K": [-734, -535, -338, -143], "900 K": [-772, -574, -376, -178]}, "seebeck_coefficient_by_axis_microvolt_per_K": {"a": {"300 K": [-694, -497, -303, -141], "600 K": [-837, -639, -443, -261], "900 K": [-896, -698, -500, -305]}, "b": {"300 K": [-704, -506, -309, -123], "600 K": [-768, -570, -372, -175], "900 K": [-802, -604, -405, -207]}, "c": {"300 K": [-707, -509, -312, -125], "600 K": [-772, -573, -375, -178], "900 K": [-805, -607, -409, -210]}}, "conductivity_over_relaxation_time_1e18_per_ohm_m_s": {"300 K": [0.011, 0.11, 1.1, 10], "600 K": [0.0092, 0.092, 0.91, 8.5], "900 K": [0.007, 0.07, 0.7, 6.5]}, "conductivity_over_relaxation_time_by_axis_1e18_per_ohm_m_s": {"a": {"300 K": [0.0017, 0.017, 0.16, 1.5], "600 K": [0.0017, 0.017, 0.17, 1.7], "900 K": [0.0018, 0.018, 0.18, 1.9]}, "b": {"300 K": [0.013, 0.13, 1.3, 13], "600 K": [0.011, 0.11, 1.1, 9.9], "900 K": [0.008, 0.08, 0.79, 7.2]}, "c": {"300 K": [0.018, 0.18, 1.8, 17], "600 K": [0.015, 0.15, 1.5, 14], "900 K": [0.011, 0.11, 1.1, 10]}}, "fermi_level_above_the_conduction_band_bottom_eV": {"300 K": [-0.15, -0.09, -0.03, 0.06], "600 K": [-0.35, -0.23, -0.11, 0.02], "900 K": [-0.58, -0.4, -0.22, -0.03]}, "conductivity_mass_in_electron_masses": {"300 K": [2.5, 2.5, 2.6, 2.7], "600 K": [3.1, 3.1, 3.1, 3.3], "900 K": [4.0, 4.0, 4.0, 4.3]}, "seebeck_mass_in_electron_masses": {"300 K": [5.2, 5.2, 5.1, 4.8], "600 K": [4.4, 4.4, 4.4, 4.1], "900 K": [3.9, 3.9, 3.9, 3.7]}, "highest_power_factor_over_relaxation_time_1e10_W_per_m_K2_s": {"300 K": 17, "600 K": 28, "900 K": 31}, "doping_at_that_power_factor_per_cm3": {"300 K": 6e+20, "600 K": 1e+21, "900 K": 1e+21}, "seebeck_coefficient_at_that_power_factor_microvolt_per_K": {"300 K": -160, "600 K": -183, "900 K": -218}, "gap_of_these_bands_eV": 8.71}, "ground_state": {"method": "r²SCAN", "program": "our DFT code", "energy_above_hull_meV_per_atom": 0, "magnetic_order_without_4f_moments": "none"}, "notes_on_the_results": {"notes": ["The bands have a gap of 8.71 eV, against a gap of 8.74 eV without spin–orbit coupling. The 4f electrons of Sm are held in the core. That leaves out their moments, which would scatter the carriers, and their levels, which may lie in the gap and trap them.", "Within 0.3 eV of their bottom, the conduction bands have minima at the zone-boundary point k = (0, 0, 0.5) (one valley, shared by 2 bands), at Γ (one valley, 0.05 eV higher) and at Γ (one valley, 0.21 eV higher). Here k is in the reciprocal axes of the conventional cell. Valleys with a barrier of under 15 meV between them count as one.", "The highest power factor is sought among the dopings of 10¹⁷ to 10²¹ per cm³ that give the coefficient the carriers' own sign, and leave the Fermi level within 0.5 eV of the gap. At 600 and 900 K it is still rising at one of those limits."]}, "run_times": {"this_property": ["VASP, r²SCAN single point, 2 runs (16 atoms): 67 s (24 k-points, light settings) and 4.5 min (90 k-points) on 4 vCPUs (AMD EPYC).", "VASP, r²SCAN single point with band energies (16 atoms, 48 k-points, bands at 121 k-points): 8.3 min on 4 vCPUs (AMD EPYC).", "VASP, r²SCAN+SOC single point with band energies, 3 runs (16 atoms, 48 k-points): from 24 min (bands at 4 k-points) to 28 min (bands at 89 k-points) on 16 vCPUs (AMD EPYC), summing to 77 min.", "BoltzTraP2, band interpolation and Boltzmann transport (16 atoms, 56 bands, 113 irreducible k-points): 13 s on 4 vCPUs (Intel Xeon).", "BoltzTraP2, band interpolation and search for valleys (16 atoms, 56 bands, 113 irreducible k-points): 4 s on 4 vCPUs (Intel Xeon).", "Together these used 22 vCPU-hours."]}}